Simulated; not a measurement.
{"formula": "KPb2IrO6", "space_group": "Pnnm", "property": "Mössbauer parameters", "of": {"nucleus": "193Ir"}, "method": {"name": "r²SCAN", "program": "dft", "known_error": "These runs use the DFT code's usual PAW data, as the ground state did."}, "notes": ["The hyperfine field rests on the calculated magnetic order, leaves out its orbital and dipolar parts, which can be as large, and isn't given as a value. It has hardly been tested at this nucleus, and may be several times off.", "Spin–orbit coupling is left out, which can move the gradients at and beside Pb and Ir. In our tests it moved some heavy elements' by next to nothing, and Bi's in Bi₂Se₃ by over half.", "The gradients are those of the magnetic state, whose order, uneven filling of the orbitals or slight distortion can give a site a gradient or an asymmetry that the structure's symmetry forbids.", "The gradient at Ir depends on how its open d shell is filled, which spin–orbit coupling, left out here, can change. In our tests on four salts of Fe with nearly degenerate d orbitals, the splittings were mostly 1.6 to 3 times too large.", "A range runs over a site's atoms, which the magnetic state makes differ.", "The remaining notes are on the crystal's structure and ground state.", "Without a U, r²SCAN can turn an insulating oxide or halide with moments into a metal.", "The magnetic orders were compared without spin–orbit coupling, which is strong on Ir, and can change which is lowest.", "r²SCAN can give a metal moments that are too large, or that the real one lacks, and can choose the wrong order."], "caution": "The crystal's structure or ground state is in some doubt; see the notes after the results.", "values": {"sites": {"Ir": {"isomer_shift_mm_per_s": 0.55, "quadrupole_splitting_mm_per_s": {"from": -0.96, "to": -0.92}, "Vzz_1e21_V_per_m2": {"from": -6.02, "to": -5.79}, "asymmetry": {"from": 0.41, "to": 0.45}, "Vzz_axis": "towards a neighbouring O", "contact_hyperfine_field_T": null}}}, "structure": {"cell": {"a": 5.674, "b": 6.342, "c": 8.321}, "sites": [["K", "2a", 0, 0, 0], ["Pb", "4f", 0, 0.5, 0.2182], ["Ir", "2b", 0, 0, 0.5], ["O", "4g", 0.2018, 0.3488, 0], ["O", "8h", 0.1402, 0.1752, 0.3356]], "relaxed_in": "r²SCAN", "starting_structure": "a calculated one from the Alexandria database"}, "ground_state": {"method": "r²SCAN", "program": "dft", "energy_above_hull_meV_per_atom": 31, "magnetic_order": "antiferromagnetic"}, "notes_on_the_results": {"notes": ["The parameters are for atoms at rest. Velocities are for the γ ray of 73 keV. The splitting has the sign of eQVzz, for the ground level's tabulated quadrupole moment Q of +751 mb (Stone, IAEA, INDC(NDS)-0833, 2021).", "At Ir the calculation gives a contact hyperfine field of size 43.6 T.", "By Löwdin's projections in the DFT code, Ir's d orbitals hold 6.66 electrons, and dxy + dx²−y² − (dxz + dyz)/2 − dz² is −0.10, with z along the axis of Vzz. These counts move charge from anions to cations, so they compare only between sites with like neighbours, and to about 0.03 electron. A positive imbalance makes Vzz more positive, but uneven p orbitals, which aren't counted, often outweigh it.", "The isomer shift is against Ir metal, from the density at the nucleus by a straight line that is fitted to the measured shifts of 7 sites. So few sites make the known error itself unsure, and five of them are complex ions, which we calculated in salts of our own choice.", "The remaining notes are on the crystal's structure and ground state.", "The crystal's relaxation began in space group P2_1/c with 20 atoms in the primitive cell, and ended within 0.03 Å of the higher symmetry of space group Pnnm.", "In its magnetic order, a distortion shifts atoms by up to 0.02 Å, which is averaged out in the structure that is given."]}, "run_times": {"this_property": ["r²SCAN single point with electric field gradients (40 atoms, 160 k-points, spin-polarised): 93 s on 16 vCPUs (Intel Xeon).", "r²SCAN single point with electric field gradients on a coarser k-mesh as a check (40 atoms, 96 k-points, spin-polarised): 1.9 min on 16 vCPUs (Intel Xeon).", "r²SCAN single point (40 atoms, 150 k-points, spin-polarised): 6.0 min on 16 vCPUs (Intel Xeon).", "Together these used 2.5 vCPU-hours."]}}